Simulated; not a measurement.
{"formula": "CuAl", "space_group": "Cmcm", "property": "orbital make-up of the electronic states", "method": {"name": "r²SCAN, with Löwdin's projections of the states", "program": "our DFT code", "known_error": "In our tests on 61 crystals, our DFT code and VASP agreed within 0.05 eV on a centre and 1 point on a share nine times in ten, but another choice of orbitals often changes a share by 10 to 60% of itself, and typically moves a centre by 0.1 eV, or by 0.3 for an early metal's d and 0.7 for a metal's p."}, "notes": ["Our DFT code projects the states on free atoms' orbitals, made orthogonal by Löwdin's method, and our own script averages over energy, so counts and shares are approximate.", "A shell's centre is the mean energy of the middle 80% of its filled states, over all its element's atoms, and its marks are the means around their 10% and 90% points. Its count includes its share of the bonds, so a formally empty shell has one too.", "Energies are from the Fermi level, and states are counted down to −12 eV, or −17 for Al 3p. A shell may have gaps between its marks, so its centre is a mean and needn't be a level. Weight in a distant band can pull a mark far out, and the centre too.", "Densities of states are of both spins, and are converged to about 5%, except beside narrow peaks and in dips. Those at the Fermi level are averaged over about 0.1 eV, so beside a steep edge they take in its tail.", "The rest of the states lies in shells that aren't named, such as most elements' outer s, or in no orbital, as between the atoms. Most metals' empty p shells aren't projected on, so their neighbours' counts and shares take in part of that weight."], "caution": "The crystal's structure or ground state is in some doubt; see the notes after the results.", "values": {"filled_shells": {"Cu 3d": {"electrons_per_atom": 9.7, "centre_eV": -3.99, "lower_mark_eV": -5.2, "upper_mark_eV": -2.9}, "Al 3p": {"electrons_per_atom": 2.5, "centre_eV": -4.32, "lower_mark_eV": -8.5, "upper_mark_eV": -0.9}}, "states_at_the_fermi_level_per_eV_per_atom": 0.24, "mean_states_per_eV_per_atom_in_ranges_from_the_fermi_level": {"−1.5 to 0 eV": 0.3, "−0.3 to 0 eV": 0.26, "0 to 0.3 eV": 0.22, "0 to 1.5 eV": 0.26}, "shares_at_the_fermi_level_percent": {"Al 3p": 48, "Cu 3d": 14, "the rest": 39}, "states_at_the_fermi_level_per_eV_per_atom_of_its_element": {"Cu 3d": 0.066, "Al 3p": 0.23}}, "structure": {"cell": {"a": 2.811, "b": 9.449, "c": 4.004}, "sites": [["Cu", "4c", 0, 0.075, 0.25], ["Al", "4c", 0, 0.3396, 0.25]], "relaxed_in": "r²SCAN", "starting_structure": "a calculated one from the Alexandria database"}, "ground_state": {"method": "r²SCAN", "program": "our DFT code", "energy_above_hull_meV_per_atom": 54, "magnetic_order": "none"}, "notes_on_the_results": {"notes": ["Within 1.5 eV of the Fermi level the density of states, per eV and atom and averaged over about 0.1 eV, is highest (0.35) at the lower end of that range. Within 1.5 eV of the Fermi level it is lowest (0.20) at +0.50 eV.", "The remaining notes are on the crystal's structure and ground state.", "The crystal's relaxation began in space group P2_1/m with 4 atoms in the primitive cell, and ended within 0.03 Å of the higher symmetry of space group Cmcm.", "The crystal lies 54 meV per atom above another structure of this formula, a measured one (COD 9017528) in space group C2/m."]}, "run_times": {"this_property": ["Our DFT code, r²SCAN single point with density of states (4 atoms, 936 k-points, 5,376-point k-mesh for the density of states): 8 s on 16 vCPUs (AMD EPYC)."]}}